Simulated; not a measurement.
{"formula": "Y3BiS2", "space_group": "P-3m1", "property": "orbital make-up of the electronic states", "method": {"name": "r²SCAN, with Löwdin's projections of the states", "program": "our DFT code", "known_error": "In our tests on 61 crystals, our DFT code and VASP agreed within 0.05 eV on a centre and 1 point on a share nine times in ten, but another choice of orbitals often changes a share by 10 to 60% of itself, and typically moves a centre by 0.1 eV, or by 0.3 for an early metal's d and 0.7 for a metal's p."}, "notes": ["Our DFT code projects the states on free atoms' orbitals, made orthogonal by Löwdin's method, and our own script averages over energy, so counts and shares are approximate.", "A shell's centre is the mean energy of the middle 80% of its filled states, over all its element's atoms, and its marks are the means around their 10% and 90% points. Its count includes its share of the bonds, so a formally empty shell has one too.", "Energies are from the Fermi level, and states are counted down to −17 eV. A shell may have gaps between its marks, so its centre is a mean and needn't be a level. Weight in a distant band can pull a mark far out, and the centre too.", "Densities of states are of both spins, and are converged to about 5%, except beside narrow peaks and in dips. Those at the Fermi level are averaged over about 0.1 eV, so beside a steep edge they take in its tail.", "The rest of the states lies in shells that aren't named, such as most elements' outer s, or in no orbital, as between the atoms. Most metals' empty p shells aren't projected on, so their neighbours' counts and shares take in part of that weight.", "The d shell of Y is wide enough to take in part of the neighbours' states, so its weight in the filled states and at the Fermi level can be too high.", "These states are calculated without spin–orbit coupling, which would split Bi 6p."], "structure": {"cell": {"a": 4.091, "c": 10.04}, "sites": [["Y", "1a", 0, 0, 0], ["Y", "2d", "1/3", "2/3", 0.3022], ["Bi", "1b", 0, 0, 0.5], ["S", "2d", "1/3", "2/3", 0.8473]], "relaxed_in": "r²SCAN", "starting_structure": "a calculated one from the Open Quantum Materials Database"}, "values": {"filled_shells": {"Y 4d": {"electrons_per_atom": 2.1, "centre_eV": null, "lower_mark_eV": null, "upper_mark_eV": -0.5}, "Bi 6s": {"electrons_per_atom": 1.6, "centre_eV": -11.3, "lower_mark_eV": -11.8, "upper_mark_eV": -10.5}, "Bi 6p": {"electrons_per_atom": 3.8, "centre_eV": -2.71, "lower_mark_eV": -4.1, "upper_mark_eV": -1.2}, "S 3p": {"electrons_per_atom": 4.7, "centre_eV": -5.52, "lower_mark_eV": -6.4, "upper_mark_eV": -4.6}}, "states_at_the_fermi_level_per_eV_per_atom": 0.35, "mean_states_per_eV_per_atom_in_ranges_from_the_fermi_level": {"−1.5 to 0 eV": 0.31, "−0.3 to 0 eV": 0.25, "0 to 0.3 eV": 0.5, "0 to 1.5 eV": 0.59}, "shares_at_the_fermi_level_percent": {"Y 4d": 81, "S 3p": 6, "Bi 6p": 5, "the rest": 8}, "states_at_the_fermi_level_per_eV_per_atom_of_its_element": {"Y 4d": 0.56, "Bi 6s": 0.005, "Bi 6p": 0.11, "S 3p": 0.058}}, "ground_state": {"method": "r²SCAN", "program": "our DFT code", "energy_above_hull_meV_per_atom": 67, "magnetic_order": "none"}, "notes_on_the_results": {"notes": ["Part of Y 4d lies far down, among the s bands, which pull its lower mark down to −10.4 eV, and can pull its centre too, which comes out at −3.59 eV, so neither is given as a value.", "Within 1.5 eV of the Fermi level the density of states, per eV and atom and averaged over about 0.1 eV, is highest (0.79) at the upper end of that range. Within 1.5 eV of the Fermi level it is lowest (0.25) at −0.15 eV."]}, "run_times": {"this_property": ["Our DFT code, r²SCAN single point with density of states (6 atoms, 400 k-points, 2,527-point k-mesh for the density of states): 11 s on 16 vCPUs (AMD EPYC)."]}}